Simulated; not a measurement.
{"conductor": "Al3Sc (L12)", "space_group": "Pm-3m (221)", "shape": "a free-standing (110) film with both faces ending in Al", "atoms_in_the_bare_cut's_repeat": "Al8Sc2", "cover_on_the_upper_face": "F", "nominal_thickness_nm_at_r²SCAN's_lattice": 0.72, "series": ["The (110) films of Al3Sc (L12) with both faces ending in Al, with F on the upper face", "Covers on the 0.72 nm (110) film of Al3Sc (L12) with both faces ending in Al"], "about": "The ballistic conductance counts the channels that are open along the current, with the atoms at rest. It's the most that this perfect periodic structure could pass, with ideal contacts, and isn't a resistivity: a real line conducts far less once it's longer than a mean free path, and roughness can scatter its surface's states most.", "method": "Plane-wave PAW DFT in VASP, in r²SCAN, PBEsol and RPBE, at 450 eV, with the datasets F, Al and Sc_sv, about 13 Å of vacuum and no dipole correction. The structure is r²SCAN's, and in PBEsol and RPBE it's scaled evenly to that method's own bulk volume, without being relaxed again. The self-consistent run, which gives the work function, has a Gaussian smearing of 0.06 eV, and k-points that span 60 Å or more. In its fixed potential we took the bands and their slopes at 704 k-points in r²SCAN, on a mesh that is 3 times as fine near the Fermi level. Our own script then continued each level linearly across its cell of that mesh, found the chemical potential at 300 K, and averaged the number of open channels over the electrons' energies. The bulk's values are calculated likewise, along the same direction. The nominal thickness is that of a layer that holds the conductor's atoms at the bulk's mean volume for an atom. The adsorption energy is over the bare film and half of a molecule of F2, at 0 K and with no zero-point energy, so a negative one binds. 1 fΩ m² is 10⁻¹⁵ Ω m², and one quantum is 77.5 µS.", "structure_found_by": "It's a flat cut through the crystal. It keeps r²SCAN's bulk lattice along its plane, in the shortest repeat. PBEsol relaxed all its atoms, both as cut and from a shaken start with no symmetry. The shaken one ended no lower, to within 5 meV, so r²SCAN then relaxed the other. Longer repeats and other packings weren't searched, so it needn't be the lowest form, and a real film might reconstruct or break up. One F atom in each repeat was then set on the upper face at 6 places in turn, and the whole film was shaken and relaxed in PBEsol. Those ended up to 0.21 eV apart, and r²SCAN relaxed the lowest, in any symmetry that it nearly had and that cost it no energy. It did the same for the next that was over 0.02 eV higher, and this is the lower of the two. Other coverages, other orders and starts beneath the face weren't tried. The cover has one atom in each repeat of the bare film, or 4.2 per nm². It's perfectly ordered, so it changes the bands but scatters nothing. Its atoms lie 4.1 Å apart, in rows that are 5.8 Å apart and run at 0° to [001] and 90° to [1-10]. r²SCAN's relaxation has 0.1 eV of smearing, and k-points that span 40 Å or more. With those it also tried a start with parallel moments and one with mixed signs. No moment of 0.1 μB stayed that lowers the cell by 3 meV, so the final runs start with no spin.", "tests": "Our sums gave free electrons' exact conductance within 1% in one, two and three dimensions, but they can miscount at a node or a small gap, usually upwards, unless the mesh there is very fine. Several metals' bulk conductances are within about 1% of those that a second code, our DFT code, gave by another method, and CoSi's and CuAl2's within 3%. A finer mesh moved most tested bulks' by at most about 1%. In seven films, of Cu, Ru, Mo, NiAl, MoP, CoSi and NbAs, a cutoff of 600 eV, 5 Å more vacuum, denser k-points or a finer mesh for the bands moved r²SCAN's conductance by at most 1.1%, its excess energy by 0.4% and its work function by 0.03 eV (0.7%). ", "lab_check": "The conductance hasn't been checked against measurements. The work functions missed our check, on 24 clean faces of ten elements, in films of 1.5 nm or more, against Derry, Kern and Worth's recommended values (as arXiv:1902.07811 quotes them). On average r²SCAN's were 0.28 eV (5.9%) off, PBEsol's 0.20 eV (4.2%) and RPBE's 0.41 eV (8.7%), mostly too low, where our mark was 5%. Their changes between faces were 38 to 43% off, against a mark of 35%, though about 89% had the right sign.", "results": {"r²SCAN": {"ballistic_conductance_along": {"[001]": {"in_quanta_of_2e2_over_h_per_nm_of_width": 6.28, "per_area_of_the_cross_section_per_fOhm_m2": 0.673, "the_bulk's_per_fOhm_m2": 0.581, "over_the_bulk's": 1.16, "over_the_bare_film's": 0.871, "quanta_with_the_chemical_potential_shifted_by_eV": {"-0.2": 5.44, "-0.1": 6.07, "+0.1": 5.93, "+0.2": 5.23}, "conductivity_over_the_bulk's_if_all_states_had_one_lifetime": 0.776}, "[1-10]": {"in_quanta_of_2e2_over_h_per_nm_of_width": 4.97, "per_area_of_the_cross_section_per_fOhm_m2": 0.533, "the_bulk's_per_fOhm_m2": 0.571, "over_the_bulk's": 0.933, "over_the_bare_film's": 0.803, "quanta_with_the_chemical_potential_shifted_by_eV": {"-0.2": 5.61, "-0.1": 5.68, "+0.1": 4.6, "+0.2": 3.95}, "conductivity_over_the_bulk's_if_all_states_had_one_lifetime": 0.598}}, "density_of_states_at_the_chemical_potential_per_eV_and_atom_of_the_conductor": 0.448, "the_bulk's_density_of_states": 0.291, "mean_of_the_two_faces'_work_functions_eV": 4.06, "adsorption_energy_eV_per_atom": -4.81}, "PBEsol": {"lengths_scaled_by": 0.9967, "ballistic_conductance_along": {"[001]": {"in_quanta_of_2e2_over_h_per_nm_of_width": 6.36, "per_area_of_the_cross_section_per_fOhm_m2": 0.684, "the_bulk's_per_fOhm_m2": 0.584, "over_the_bulk's": 1.17, "over_the_bare_film's": 0.849, "quanta_with_the_chemical_potential_shifted_by_eV": {"-0.2": 5.39, "-0.1": 6.09, "+0.1": 5.92, "+0.2": 5.51}, "conductivity_over_the_bulk's_if_all_states_had_one_lifetime": 0.766}, "[1-10]": {"in_quanta_of_2e2_over_h_per_nm_of_width": 5.03, "per_area_of_the_cross_section_per_fOhm_m2": 0.541, "the_bulk's_per_fOhm_m2": 0.576, "over_the_bulk's": 0.939, "over_the_bare_film's": 0.806, "quanta_with_the_chemical_potential_shifted_by_eV": {"-0.2": 5.65, "-0.1": 5.74, "+0.1": 4.6, "+0.2": 3.99}, "conductivity_over_the_bulk's_if_all_states_had_one_lifetime": 0.585}}, "density_of_states_at_the_chemical_potential_per_eV_and_atom_of_the_conductor": 0.49, "the_bulk's_density_of_states": 0.31, "mean_of_the_two_faces'_work_functions_eV": 4.07, "adsorption_energy_eV_per_atom": -4.62}, "RPBE": {"lengths_scaled_by": 1.0122, "ballistic_conductance_along": {"[001]": {"in_quanta_of_2e2_over_h_per_nm_of_width": 6.17, "per_area_of_the_cross_section_per_fOhm_m2": 0.654, "the_bulk's_per_fOhm_m2": 0.574, "over_the_bulk's": 1.14, "over_the_bare_film's": 0.862, "quanta_with_the_chemical_potential_shifted_by_eV": {"-0.2": 5.36, "-0.1": 5.91, "+0.1": 5.93, "+0.2": 5.76}, "conductivity_over_the_bulk's_if_all_states_had_one_lifetime": 0.768}, "[1-10]": {"in_quanta_of_2e2_over_h_per_nm_of_width": 4.93, "per_area_of_the_cross_section_per_fOhm_m2": 0.523, "the_bulk's_per_fOhm_m2": 0.562, "over_the_bulk's": 0.93, "over_the_bare_film's": 0.782, "quanta_with_the_chemical_potential_shifted_by_eV": {"-0.2": 5.51, "-0.1": 5.69, "+0.1": 4.56, "+0.2": 4.31}, "conductivity_over_the_bulk's_if_all_states_had_one_lifetime": 0.592}}, "density_of_states_at_the_chemical_potential_per_eV_and_atom_of_the_conductor": 0.494, "the_bulk's_density_of_states": 0.328, "mean_of_the_two_faces'_work_functions_eV": 3.97, "adsorption_energy_eV_per_atom": -4.34}}, "agreement_on_the_conductance_per_area": {"[001]": {"range_across_methods_as_percent_of_their_mean": 4, "it_is": "above the bulk's in every method"}, "[1-10]": {"range_across_methods_as_percent_of_their_mean": 4, "it_is": "below the bulk's in every method"}}, "inside_the_film": {"about": "In r²SCAN. The shares of the conductance along [001] weigh each state by its projections on the atoms' spheres, which favour d orbitals.", "layers": 5, "spacings_of_the_top_layers_in_the_bulk_and_here_A": [[1.445, 1.395], [1.445, 1.481], [1.445, 1.509]], "the_cover": {"atoms_per_nm2": 4.2, "height_over_the_conductor's_highest_atom_A": 1.23, "bonds_within_1.25_times_its_shortest_A": {"Al": [1.88, 1.88]}, "percent_of_the_conductance": 1.3}, "percent_of_the_conductance_by_layer_from_the_top": [["Al2", 9.0], ["AlSc", 38.5], ["Al2", 7.2], ["AlSc", 31.1], ["Al2", 12.9]]}, "structure_in_r²SCAN": {"repeat_A": [[4.0866, 0.0, 0.0], [0.0, 5.7793, 0.0]], "currents'_directions": {"[001]": [1.0, 0.0, 0.0], "[1-10]": [0.0, 1.0, 0.0]}, "atoms_A": [["Al", 1.925, 1.394, 7.472], ["Al", 1.925, -1.391, 7.472], ["Al", 3.968, 0.002, 8.655], ["Sc", 3.968, 2.892, 8.918], ["Al", 1.925, -1.443, 10.296], ["Al", 1.925, 1.447, 10.296], ["Al", 3.968, 2.892, 11.832], ["Sc", 3.968, 0.002, 11.72], ["Al", 1.925, 1.468, 13.171], ["Al", 1.925, -1.464, 13.171], ["F", 1.925, 2.892, 14.4]]}, "run_times": ["r²SCAN relaxation of a bulk crystal, in VASP, 3 runs (1 to 4 atoms): 12 to 28 s each on 16 vCPUs (AMD EPYC).", "r²SCAN bands of a bulk crystal, in VASP (4 atoms): 249 s on 32 vCPUs (Intel Xeon).", "PBEsol relaxation of a bulk crystal, in VASP, 4 runs (1 to 4 atoms): 6 to 19 s each on 16 vCPUs (AMD EPYC).", "PBEsol bands of a bulk crystal, in VASP (4 atoms): 132 s on 32 vCPUs (AMD EPYC).", "RPBE relaxation of a bulk crystal, in VASP, 4 runs (1 to 4 atoms): 6 to 17 s each on 16 vCPUs (AMD EPYC).", "RPBE bands of a bulk crystal, in VASP (4 atoms): 50 s on 32 vCPUs (AMD EPYC).", "PBEsol relaxation of a film, in VASP, 10 runs (10 to 11 atoms): 35 to 757 s each on 16 vCPUs (AMD EPYC, Intel Xeon).", "r²SCAN relaxation of a film, in VASP, 3 runs (10 to 11 atoms): 241 to 813 s each on 16 vCPUs (AMD EPYC, Intel Xeon).", "r²SCAN single point of a film, in VASP, 7 runs (10 to 11 atoms): 202 to 1,196 s each on 16 vCPUs (AMD EPYC, Intel Xeon).", "r²SCAN bands of a film, in VASP, 2 runs (10 to 11 atoms): 4,202 to 4,985 s each on 16 vCPUs (AMD EPYC).", "r²SCAN single point of a bulk crystal, in VASP, 2 runs (1 to 4 atoms): 20 to 176 s each on 16 vCPUs (AMD EPYC, Intel Xeon).", "PBEsol bands of a film, in VASP, 2 runs (10 to 11 atoms): 1,342 to 2,275 s each on 16 vCPUs (AMD EPYC, Intel Xeon).", "PBEsol single point of a bulk crystal, in VASP, 2 runs (1 to 4 atoms): 5 to 38 s each on 16 vCPUs (AMD EPYC, Intel Xeon).", "RPBE bands of a film, in VASP, 2 runs (10 to 11 atoms): 1,916 to 1,921 s each on 16 vCPUs (AMD EPYC).", "RPBE single point of a bulk crystal, in VASP, 2 runs (1 to 4 atoms): 37 to 131 s each on 16 vCPUs (AMD EPYC).", "PBEsol relaxation of a film, in VASP, which ended unfinished, 6 runs (11 atoms): 852 to 1,304 s each on 16 vCPUs (AMD EPYC).", "r²SCAN relaxation of a molecule, in VASP, 2 runs (2 atoms): 22 to 31 s each on 16 vCPUs (AMD EPYC).", "r²SCAN single point of a molecule, in VASP (2 atoms): 42 s on 16 vCPUs (AMD EPYC).", "PBEsol single point of a film, in VASP (10 atoms): 132 s on 16 vCPUs (AMD EPYC).", "PBEsol relaxation of a molecule, in VASP, 2 runs (2 atoms): 6 to 47 s each on 16 vCPUs (AMD EPYC).", "PBEsol single point of a molecule, in VASP (2 atoms): 12 s on 16 vCPUs (AMD EPYC).", "RPBE single point of a film, in VASP (10 atoms): 120 s on 16 vCPUs (AMD EPYC).", "RPBE relaxation of a molecule, in VASP, 2 runs (2 atoms): 8 to 17 s each on 16 vCPUs (AMD EPYC).", "RPBE single point of a molecule, in VASP (2 atoms): 12 s on 16 vCPUs (AMD EPYC)."]}